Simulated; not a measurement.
{"conductor": "TaN (WC type)", "space_group": "P-6m2 (187)", "shape": "a free-standing (0001) film with both faces ending in Ta", "atoms_in_the_bare_cut's_repeat": "Ta4N3", "nominal_thickness_nm_at_r²SCAN's_lattice": 1.01, "series": ["The (0001) films of TaN (WC type) with both faces ending in Ta", "Conductors' bare films of about 1.15 nm in thickness"], "about": "The ballistic conductance counts the channels that are open along the current, with the atoms at rest. It's the most that this perfect periodic structure could pass, with ideal contacts, and isn't a resistivity: a real line conducts far less once it's longer than a mean free path, and roughness can scatter its surface's states most.", "method": "Plane-wave PAW DFT in VASP, in r²SCAN, PBEsol, RPBE and PBEsol+SOC, at 450 eV, with the datasets N and Ta_pv, about 15 Å of vacuum and no dipole correction. The structure is r²SCAN's, and in PBEsol and RPBE it's scaled evenly to that method's own bulk volume, without being relaxed again. PBEsol+SOC adds spin–orbit coupling to PBEsol's converged potential, without further self-consistency. The self-consistent run, which gives the work function, has a Gaussian smearing of 0.06 eV, and k-points that span 60 Å or more. In its fixed potential we took the bands and their slopes at 1720 k-points in r²SCAN, on a mesh that is 4 times as fine near the Fermi level. Our own script then continued each level linearly across its cell of that mesh, found the chemical potential at 300 K, and averaged the number of open channels over the electrons' energies. The bulk's values are calculated likewise, along the same direction. The nominal thickness is that of a layer that holds the conductor's atoms at the bulk's mean volume for an atom. The excess energy is at 0 K, over as much of the bulk crystal as its atoms make, with the rest as Ta metal. That is a lower bound, as the conductor may form a richer compound before it can stand beside that element. 1 fΩ m² is 10⁻¹⁵ Ω m², and one quantum is 77.5 µS.", "structure_found_by": "It's a flat cut through the crystal. It keeps r²SCAN's bulk lattice along its plane, in the shortest repeat. PBEsol relaxed all its atoms, both as cut and from a shaken start with no symmetry. The shaken one ended no lower, to within 4 meV, so r²SCAN then relaxed the other. Longer repeats and other packings weren't searched, so it needn't be the lowest form, and a real film might reconstruct or break up. r²SCAN's relaxation has 0.1 eV of smearing, and k-points that span 40 Å or more. With those it also tried a start with parallel moments and one with mixed signs. The cell is 0.016 eV lower with moments, so it was relaxed again with them. r²SCAN's final run at that structure had a largest moment of 0.08 μB and a conductance along [11-20] of 0.658 per fΩ m². It started from the relaxation's moments on the atoms, which needn't restart the relaxation's state. Another start ended 3 meV lower, with a largest moment of 0.21 μB and a conductance along [11-20] of 0.498 per fΩ m². We then relaxed it once more, from that other start, with the final run's settings, and with each stage taking the last one's density. It then lay 3 meV below the first of those two states. The results are all at this last structure, where the other methods start from its moments, and take a start from larger ones only if it ends over 3 meV lower. Another magnetic order may be lower still.", "tests": "Our sums gave free electrons' exact conductance within 1% in one, two and three dimensions, but they can miscount at a node or a small gap, usually upwards, unless the mesh there is very fine. Several metals' bulk conductances are within about 1% of those that a second code, our DFT code, gave by another method, and CoSi's and CuAl2's within 3%. A finer mesh moved most tested bulks' by at most about 1%. In seven films, of Cu, Ru, Mo, NiAl, MoP, CoSi and NbAs, a cutoff of 600 eV, 5 Å more vacuum, denser k-points or a finer mesh for the bands moved r²SCAN's conductance by at most 1.1%, its excess energy by 0.4% and its work function by 0.03 eV (0.7%). ", "lab_check": "The conductance hasn't been checked against measurements. The work functions missed our check, on 24 clean faces of ten elements, in films of 1.5 nm or more, against Derry, Kern and Worth's recommended values (as arXiv:1902.07811 quotes them). On average r²SCAN's were 0.28 eV (5.9%) off, PBEsol's 0.20 eV (4.2%) and RPBE's 0.41 eV (8.7%), mostly too low, where our mark was 5%. Their changes between faces were 38 to 43% off, against a mark of 35%, though about 89% had the right sign.", "doubts": ["Some of these results are doubtful; see the notes after them."], "results": {"r²SCAN": {"ballistic_conductance_along": {"[11-20]": {"in_quanta_of_2e2_over_h_per_nm_of_width": 6.48, "per_area_of_the_cross_section_per_fOhm_m2": 0.497, "the_bulk's_per_fOhm_m2": 0.0358, "over_the_bulk's": 13.9, "quanta_with_the_chemical_potential_shifted_by_eV": {"-0.2": 8.99, "-0.1": 7.59, "+0.1": 5.81, "+0.2": 5.02}, "percent_in_the_up_spin": 18, "conductivity_over_the_bulk's_if_all_states_had_one_lifetime": 13.5}, "[1-100]": {"in_quanta_of_2e2_over_h_per_nm_of_width": 6.33, "per_area_of_the_cross_section_per_fOhm_m2": 0.485, "the_bulk's_per_fOhm_m2": 0.0358, "over_the_bulk's": 13.6, "quanta_with_the_chemical_potential_shifted_by_eV": {"-0.2": 9.0, "-0.1": 7.54, "+0.1": 5.69, "+0.2": 4.97}, "percent_in_the_up_spin": 18, "conductivity_over_the_bulk's_if_all_states_had_one_lifetime": 13.5}}, "density_of_states_at_the_chemical_potential_per_eV_and_atom_of_the_conductor": 0.35, "the_bulk's_density_of_states": 0.0277, "work_function_eV": 5.12, "excess_energy_eV_per_atom": 0.445, "excess_energy_per_nominal_surface_J_m2": 3.34, "moments_in_the_atoms'_spheres_muB": {"least": 0.0, "most": 0.21, "sum": 0.44}}, "PBEsol": {"lengths_scaled_by": 0.9952, "ballistic_conductance_along": {"[11-20]": {"in_quanta_of_2e2_over_h_per_nm_of_width": 8.65, "per_area_of_the_cross_section_per_fOhm_m2": 0.666, "the_bulk's_per_fOhm_m2": 0.0464, "over_the_bulk's": 14.4, "quanta_with_the_chemical_potential_shifted_by_eV": {"-0.2": 10.7, "-0.1": 10.1, "+0.1": 7.29, "+0.2": 5.83}, "conductivity_over_the_bulk's_if_all_states_had_one_lifetime": 13.3}, "[1-100]": {"in_quanta_of_2e2_over_h_per_nm_of_width": 8.63, "per_area_of_the_cross_section_per_fOhm_m2": 0.665, "the_bulk's_per_fOhm_m2": 0.0464, "over_the_bulk's": 14.3, "quanta_with_the_chemical_potential_shifted_by_eV": {"-0.2": 10.5, "-0.1": 9.94, "+0.1": 7.31, "+0.2": 5.85}, "conductivity_over_the_bulk's_if_all_states_had_one_lifetime": 13.3}}, "density_of_states_at_the_chemical_potential_per_eV_and_atom_of_the_conductor": 0.409, "the_bulk's_density_of_states": 0.0345, "work_function_eV": 5.15, "excess_energy_eV_per_atom": 0.45, "excess_energy_per_nominal_surface_J_m2": 3.41, "moments_in_the_atoms'_spheres_muB": "none"}, "RPBE": {"lengths_scaled_by": 1.0087, "ballistic_conductance_along": {"[11-20]": {"in_quanta_of_2e2_over_h_per_nm_of_width": 8.66, "per_area_of_the_cross_section_per_fOhm_m2": 0.659, "the_bulk's_per_fOhm_m2": 0.0413, "over_the_bulk's": 15.9, "quanta_with_the_chemical_potential_shifted_by_eV": {"-0.2": 11.0, "-0.1": 10.3, "+0.1": 7.13, "+0.2": 5.46}, "conductivity_over_the_bulk's_if_all_states_had_one_lifetime": 13.8}, "[1-100]": {"in_quanta_of_2e2_over_h_per_nm_of_width": 8.66, "per_area_of_the_cross_section_per_fOhm_m2": 0.659, "the_bulk's_per_fOhm_m2": 0.0413, "over_the_bulk's": 15.9, "quanta_with_the_chemical_potential_shifted_by_eV": {"-0.2": 11.0, "-0.1": 10.2, "+0.1": 7.16, "+0.2": 5.5}, "conductivity_over_the_bulk's_if_all_states_had_one_lifetime": 13.8}}, "density_of_states_at_the_chemical_potential_per_eV_and_atom_of_the_conductor": 0.48, "the_bulk's_density_of_states": 0.034, "work_function_eV": 4.93, "excess_energy_eV_per_atom": 0.401, "excess_energy_per_nominal_surface_J_m2": 2.96, "moments_in_the_atoms'_spheres_muB": "none"}, "PBEsol+SOC": {"lengths_scaled_by": 0.9952, "ballistic_conductance_along": {"[11-20]": {"in_quanta_of_2e2_over_h_per_nm_of_width": 8.32, "per_area_of_the_cross_section_per_fOhm_m2": 0.641, "the_bulk's_per_fOhm_m2": 0.019, "over_the_bulk's": 33.8, "quanta_with_the_chemical_potential_shifted_by_eV": {"-0.2": 10.0, "-0.1": 9.26, "+0.1": 6.99, "+0.2": 5.65}, "conductivity_over_the_bulk's_if_all_states_had_one_lifetime": 32.7}, "[1-100]": {"in_quanta_of_2e2_over_h_per_nm_of_width": 8.23, "per_area_of_the_cross_section_per_fOhm_m2": 0.634, "the_bulk's_per_fOhm_m2": 0.019, "over_the_bulk's": 33.5, "quanta_with_the_chemical_potential_shifted_by_eV": {"-0.2": 10.0, "-0.1": 9.2, "+0.1": 6.95, "+0.2": 5.65}, "conductivity_over_the_bulk's_if_all_states_had_one_lifetime": 32.7}}, "density_of_states_at_the_chemical_potential_per_eV_and_atom_of_the_conductor": 0.439, "the_bulk's_density_of_states": 0.0251}}, "agreement_on_the_conductance_per_area": {"[11-20]": {"range_across_methods_as_percent_of_their_mean": 28, "it_is": "above the bulk's in every method"}, "[1-100]": {"range_across_methods_as_percent_of_their_mean": 29, "it_is": "above the bulk's in every method"}}, "inside_the_film": {"about": "In r²SCAN. The shares of the conductance along [11-20] weigh each state by its projections on the atoms' spheres, which favour d orbitals.", "layers": 7, "spacings_of_the_top_layers_in_the_bulk_and_here_A": [[1.443, 1.467], [1.443, 1.416], [1.443, 1.45]], "percent_of_the_conductance_by_layer_from_the_top": [["Ta", 43.3], ["N", 1.4], ["Ta", 5.1], ["N", 0.4], ["Ta", 5.1], ["N", 1.4], ["Ta", 43.3]]}, "structure_in_r²SCAN": {"repeat_A": [[2.9372, 0.0, 0.0], [1.4686, 2.5437, 0.0]], "currents'_directions": {"[11-20]": [1.0, 0.0, 0.0], "[1-100]": [0.0, -1.0, 0.0]}, "atoms_A": [["Ta", 0.0, 0.0, 7.516], ["N", 2.937, 1.696, 8.984], ["Ta", 0.0, 0.0, 10.4], ["N", 2.937, 1.696, 11.85], ["Ta", 0.0, 0.0, 13.3], ["N", 2.937, 1.696, 14.716], ["Ta", 0.0, 0.0, 16.184]], "their_moments_muB": [0.21, 0.01, 0.0, 0.0, 0.0, 0.01, 0.21]}, "notes_on_the_results": {"doubts": ["It has moments in r²SCAN, unlike the bulk in these runs. r²SCAN tends to overestimate a metal's moments, so they may be too large or spurious.", "The methods differ by over half on the largest moment, which is part of their spread.", "In r²SCAN two starts ended in different states of the spins, and this is the lowest that we found."]}, "run_times": ["r²SCAN relaxation of a bulk crystal, in VASP, 4 runs (1 to 2 atoms): 11 to 44 s each on 16 vCPUs (AMD EPYC, Intel Xeon).", "r²SCAN bands of a bulk crystal, in VASP (2 atoms): 494 s on 16 vCPUs (AMD EPYC).", "PBEsol relaxation of a bulk crystal, in VASP, 4 runs (1 to 2 atoms): 5 to 15 s each on 16 vCPUs (AMD EPYC, Intel Xeon).", "PBEsol bands of a bulk crystal, in VASP (2 atoms): 133 s on 16 vCPUs (Intel Xeon).", "RPBE relaxation of a bulk crystal, in VASP, 4 runs (1 to 2 atoms): 8 to 30 s each on 16 vCPUs (AMD EPYC).", "RPBE bands of a bulk crystal, in VASP (2 atoms): 160 s on 16 vCPUs (AMD EPYC).", "PBEsol bands with spin–orbit coupling of a bulk crystal, in VASP (2 atoms): 772 s on 16 vCPUs (AMD EPYC).", "PBEsol relaxation of a film, in VASP, 2 runs (7 atoms): 46 to 230 s each on 16 vCPUs (AMD EPYC, Intel Xeon).", "r²SCAN relaxation of a film, in VASP, 2 runs (7 atoms): 195 to 205 s each on 16 vCPUs (Intel Xeon).", "r²SCAN single point of a film, in VASP, 3 runs (7 atoms): 179 to 434 s each on 16 vCPUs (AMD EPYC, Intel Xeon).", "r²SCAN bands of a film, in VASP, 2 runs (7 atoms): 3,516 to 4,276 s each on 16 vCPUs (AMD EPYC).", "r²SCAN single point of a bulk crystal, in VASP, 2 runs (1 to 2 atoms): 32 to 65 s each on 16 vCPUs (Intel Xeon).", "PBEsol bands of a film, in VASP, 2 runs (7 atoms): 1,473 to 1,792 s each on 16 vCPUs (AMD EPYC).", "PBEsol single point of a film, in VASP, 2 runs (7 atoms): 113 to 452 s each on 16 vCPUs (Intel Xeon).", "PBEsol single point of a bulk crystal, in VASP, 2 runs (1 to 2 atoms): 11 to 13 s each on 16 vCPUs (AMD EPYC).", "RPBE bands of a film, in VASP, 2 runs (7 atoms): 1,711 to 2,854 s each on 16 vCPUs (AMD EPYC).", "RPBE single point of a film, in VASP, 2 runs (7 atoms): 93 to 107 s each on 16 vCPUs (Intel Xeon).", "RPBE single point of a bulk crystal, in VASP, 2 runs (1 to 2 atoms): 8 to 24 s each on 16 vCPUs (AMD EPYC).", "PBEsol bands with spin–orbit coupling of a film, in VASP, 2 runs (7 atoms): 3,640 to 4,457 s each on 16 vCPUs (AMD EPYC).", "r²SCAN relaxation and then bands of a film, in VASP (7 atoms): 5,134 s on 16 vCPUs (AMD EPYC)."]}